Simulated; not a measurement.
{"formula": "K2BaUTe4", "space_group": "P2/m", "property": "band gap", "method": {"name": "HSE06, without phonons or spin–orbit coupling", "program": "dft", "known_error": "We have no test on such magnets, and in our tests on four magnetic dioxides of actinides HSE06 missed the measured gap by 0.3 eV on average."}, "notes": ["Whether the gap is direct is judged in the zone of the magnetic cell, which is twice as large as the crystal's primitive cell and folds its bands.", "Spin–orbit coupling, which is left out, splits the 5f bands of uranium, and may change this gap markedly.", "HSE06 with spin–orbit coupling isn't set up here for magnets.", "The remaining notes are on the crystal's structure and ground state.", "A partly filled 5f shell has several states in r²SCAN, and a calculation can end in one that is up to 0.1 eV per atom above the lowest, with another gap and another ranking of the magnetic orders.", "The ground state's moments on uranium are the spins alone, without the orbital moments that spin–orbit coupling brings. The real moments on uranium, and their order, may be quite different, or they may vanish.", "Spin–orbit coupling, which is left out, splits the 5f bands of uranium, and may change the band gap markedly.", "r²SCAN+rVV10 can choose the wrong magnetic order, or give one to a crystal that really has none."], "values": {"band_gap_eV": 1.63, "gap_type": "indirect", "least_direct_gap_eV": 1.89, "band_gap_with_spin_orbit_eV": null}, "structure": {"cell": {"a": 8.327, "b": 4.717, "c": 8.46, "beta": 108.46}, "sites": [["K", "1a", 0, 0, 0], ["K", "1e", 0.5, 0.5, 0], ["Ba", "1f", 0, 0.5, 0.5], ["U", "1g", 0.5, 0, 0.5], ["Te", "2m", 0.2766, 0, 0.7225], ["Te", "2n", 0.2857, 0.5, 0.2854]], "relaxed_in": "r²SCAN+rVV10", "starting_structure": "a calculated one from the Alexandria database"}, "ground_state": {"method": "r²SCAN+rVV10", "program": "dft", "energy_above_hull_meV_per_atom": 29, "band_gap_eV": 0.46, "magnetic_order": "antiferromagnetic"}, "run_times": {"this_property": ["HSE06 single point with band energies, 2 runs (16 atoms, 18 k-points, bands at 8 k-points, spin-polarised): 31 to 34 min each on 32 vCPUs (Intel Xeon).", "PBEsol+U single point, 2 runs (16 atoms, 6 k-points, spin-polarised): 45 s to 5.2 min each on 4 vCPUs (Intel Xeon).", "PBEsol+U search for the lowest filling of the orbitals (16 atoms, 6 k-points, spin-polarised, light settings): 10 min on 4 vCPUs (Intel Xeon).", "Together these used 36 vCPU-hours."]}}